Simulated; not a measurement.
{"material": "amorphous Sr₀.₈La₀.₂O₀.₈N₀.₂ on monolayer MoS₂", "family": "amorphous insulators on monolayer channels", "design": {"channel": "MoS2", "host": "Sr", "guest": "La", "share": 0.2, "nitrogen": 0.2}, "what": "one periodic stack of partly crystallised Sr₀.₈La₀.₂O₀.₈N₀.₂ and monolayer MoS₂, with two interfaces", "formula": "La11Mo12Sr44H8N11O48S24", "method": "A stack is periodic, with one perfect trigonal prismatic sheet of 12 formula units between the two faces of a film of the insulator. The film was melted and quenched alone by the learned potential PET-MAD, with every mass set to 25 u, and four hydrogens on each face, which extra anions balance (two H₂O in an oxide). Restraints kept it within 21 Å, the anions apart, and each hydrogen on an anion near its face. That potential, with D3's dispersion, laid the sheet on the film and set the stack's height. Then r²SCAN+rVV10 relaxed its atoms for up to about eight steps at Γ, and r²SCAN at one other k-point lined up the sheet and the film's middle by the potentials at their atoms. The insulator's edges are medians over 6 cells of the glass alone, which PET-MAD quenched and r²SCAN relaxed. They are from PBE0 with 1/ε∞ of exact exchange, in one snapshot of PET-MAD's zero-point and 300 K vibrations. The sheet is cut from the 2H crystal, as r²SCAN+rVV10 relaxes that. Its edges are the free sheet's in HSE06, each moved as spin–orbit coupling moves r²SCAN's. The code is our DFT code, but for the crystal, the spin–orbit shifts and the glass's ε∞, which are VASP's.", "check_against_measurements": {"summary": "This method failed its check, against 20 barriers for holes by photoemission on MoS₂ and WS₂ of one or more layers. A change of insulator was 1.31 eV off (root mean square), where 0.5 was allowed and predicting no change gives 1.28. The values were 1.0 eV off, and the worst, one each of TiO₂ and ZnO, 2.5 eV. Three changes of channel on silica were 0.95 eV off, against 0.57. Six conduction edges by internal photoemission were from 0.4 eV too low to 1.4 eV too high. These figures are from before hydrogen was tethered to the anions in the melt. The channel's gap, which the barrier for electrons subtracts, is unchecked, as are the density, the permittivity and the bonds.", "properties": {}}, "caveats": ["The barriers rest on the dipoles of the film's faces, which the potential and the assumed amount of hydrogen set, and the standard errors leave that out. The potential feels no long-range field, and nothing keeps a film unpolarised. So a stack's barriers are for the film's middle, between faces whose own can differ by 2 eV. An insulator that is grown on a sheet may meet it quite differently, and its screening of the sheet's gap isn't included.", "A stack has a gap if r²SCAN gives it over 0.3 eV at its one k-point. The others are averaged in, and the mean is unsound if they are the majority.", "By our own rule, a cell is partly crystallised if its cations' strongest Bragg peak is over half a perfect crystal's. Glassy ones have 0.15 to 0.4 of it, and some lie between.", "The hybrid's gaps of these glasses can miss those of real films by about 2 eV either way. Silica's is 9.9 eV against a measured 8.9 (Afanas'ev and Stesmans, 2000).", "The quick quench leaves defects in some films, such as molecules of water, or silicon with under four anions."], "caution": "Some of these results are doubtful; see the notes after them.", "this_stack": {"electron_barrier_ev": null, "hole_barrier_ev": null, "r2scan_gap_at_one_k_point_ev": 0.037}, "mean_of_all_stacks": {"electron_barrier_ev": null, "hole_barrier_ev": null, "percent_with_a_gap": 0.0}, "partly_crystallised": true, "strongest_bragg_peak_of_the_cations": 0.547, "closest_pair_across_without_hydrogen": {"atoms": "S–Sr", "angstrom": 3.04}, "hydrogens_on_no_anion": 0, "oxygens_with_two_or_more_hydrogens": 0, "quench_ps": 14.4, "structure_from_learned_potential": {"lattice_angstrom": [[11.0, 0.0, 0.0], [-5.5, 9.526, 0.0], [0.0, 0.0, 28.601]], "sites_fractional": [["Mo", 0.1615, 0.6988, 0.0546], ["S", 0.8299, 0.3656, 0.0016], ["S", 0.8299, 0.3659, 0.1096], ["Mo", 0.3278, 0.0325, 0.0537], ["S", 0.9936, 0.6962, 0.0003], ["S", 0.9966, 0.7016, 0.1094], ["Mo", 0.1609, 0.1995, 0.0543], ["S", 0.8272, 0.8664, 0.9994], ["S", 0.8288, 0.8661, 0.1093], ["Mo", 0.3255, 0.531, 0.0542], ["S", 0.9938, 0.1988, 0.0005], ["S", 0.9954, 0.1988, 0.1093], ["Mo", 0.4937, 0.869, 0.0544], ["S", 0.1609, 0.532, 0.9998], ["S", 0.1629, 0.5339, 0.1094], ["Mo", 0.4928, 0.3641, 0.0547], ["S", 0.1612, 0.0335, 0.9996], ["S", 0.1601, 0.0315, 0.1075], ["Mo", 0.664, 0.7013, 0.0545], ["S", 0.3284, 0.366, 0.9997], ["S", 0.3265, 0.3649, 0.1087], ["Mo", 0.8281, 0.0321, 0.0551], ["S", 0.4954, 0.7008, 0.0011], ["S", 0.4947, 0.7022, 0.1068], ["Mo", 0.6604, 0.199, 0.0554], ["S", 0.3273, 0.8659, 0.9996], ["S", 0.327, 0.8671, 0.1087], ["Mo", 0.8301, 0.5335, 0.056], ["S", 0.4965, 0.2009, 0.9996], ["S", 0.4917, 0.1979, 0.1087], ["Mo", 0.9932, 0.8647, 0.0539], ["S", 0.6624, 0.5318, 0.0021], ["S", 0.6599, 0.5318, 0.1089], ["Mo", 0.9977, 0.3665, 0.0552], ["S", 0.6622, 0.0351, 0.0013], ["S", 0.6604, 0.0323, 0.1095], ["O", 0.7539, 0.0764, 0.247], ["La", 0.3329, 0.0566, 0.6446], ["Sr", 0.0787, 0.9015, 0.5443], ["Sr", 0.5772, 0.388, 0.2769], ["O", 0.6338, 0.2768, 0.2133], ["O", 0.1723, 0.7845, 0.4961], ["O", 0.1758, 0.4804, 0.6196], ["Sr", 0.0769, 0.3369, 0.801], ["N", 0.2741, 0.0962, 0.2195], ["Sr", 0.9473, 0.4134, 0.5916], ["N", 0.4129, 0.6719, 0.5194], ["La", 0.2071, 0.9548, 0.2921], ["N", 0.3619, 0.9676, 0.4158], ["Sr", 0.4363, 0.9167, 0.4904], ["O", 0.707, 0.0506, 0.5021], ["O", 0.4615, 0.3865, 0.3945], ["O", 0.5891, 0.5096, 0.5121], ["La", 0.9962, 0.4286, 0.3617], ["Sr", 0.8389, 0.9175, 0.6279], ["O", 0.0303, 0.5776, 0.2235], ["O", 0.6263, 0.8601, 0.3348], ["O", 0.5901, 0.4278, 0.7384], ["O", 0.7087, 0.6248, 0.3214], ["La", 0.4622, 0.6513, 0.892], ["O", 0.9012, 0.4711, 0.6845], ["Sr", 0.9934, 0.1556, 0.489], ["O", 0.6284, 0.5694, 0.8933], ["O", 0.7338, 0.6609, 0.6515], ["Sr", 0.3928, 0.8188, 0.3594], ["O", 0.4975, 0.9493, 0.7828], ["Sr", 0.8252, 0.7727, 0.8497], ["N", 0.6579, 0.9261, 0.8919], ["Sr", 0.254, 0.7341, 0.5816], ["O", 0.0402, 0.8671, 0.8987], ["Sr", 0.2639, 0.4311, 0.5538], ["O", 0.4264, 0.6307, 0.7139], ["O", 0.0264, 0.3762, 0.5176], ["Sr", 0.7387, 0.0091, 0.8015], ["O", 0.6478, 0.6904, 0.4195], ["Sr", 0.3687, 0.6876, 0.7907], ["O", 0.1502, 0.7202, 0.3196], ["Sr", 0.8035, 0.282, 0.4691], ["O", 0.9299, 0.5427, 0.4358], ["O", 0.8811, 0.1631, 0.6176], ["Sr", 0.8285, 0.8677, 0.3689], ["O", 0.258, 0.2844, 0.4894], ["O", 0.7047, 0.6137, 0.2209], ["O", 0.2488, 0.1419, 0.3342], ["Sr", 0.8349, 0.585, 0.5191], ["La", 0.2124, 0.6077, 0.2594], ["N", 0.0014, 0.9442, 0.4471], ["Sr", 0.6658, 0.4057, 0.6537], ["O", 0.8706, 0.5659, 0.8494], ["La", 0.4451, 0.5282, 0.4559], ["Sr", 0.1183, 0.2256, 0.6397], ["O", 0.8224, 0.8074, 0.552], ["Sr", 0.5161, 0.4573, 0.8169], ["O", 0.447, 0.7475, 0.2296], ["La", 0.8337, 0.2012, 0.6981], ["Sr", 0.9915, 0.7301, 0.6591], ["O", 0.3928, 0.0223, 0.5642], ["Sr", 0.0752, 0.0108, 0.7565], ["O", 0.0054, 0.6595, 0.582], ["Sr", 0.4582, 0.2679, 0.5362], ["Sr", 0.188, 0.2139, 0.4052], ["O", 0.104, 0.5742, 0.7795], ["Sr", 0.124, 0.7545, 0.839], ["N", 0.5563, 0.265, 0.8562], ["Sr", 0.6524, 0.1041, 0.5796], ["Sr", 0.4654, 0.1489, 0.7677], ["Sr", 0.9041, 0.6503, 0.2781], ["O", 0.9864, 0.0773, 0.8246], ["O", 0.6001, 0.7146, 0.8138], ["N", 0.7734, 0.9716, 0.7117], ["O", 0.332, 0.7479, 0.8711], ["O", 0.4514, 0.0256, 0.3023], ["O", 0.1196, 0.3118, 0.7171], ["O", 0.9704, 0.9005, 0.2914], ["O", 0.2982, 0.1599, 0.7145], ["La", 0.1175, 0.8324, 0.4246], ["Sr", 0.713, 0.1094, 0.326], ["Sr", 0.7224, 0.5202, 0.3926], ["Sr", 0.6917, 0.7125, 0.7303], ["Sr", 0.5191, 0.0021, 0.2215], ["Sr", 0.4806, 0.584, 0.3413], ["Sr", 0.7247, 0.8437, 0.4853], ["O", 0.381, 0.4427, 0.2676], ["N", 0.7596, 0.3619, 0.335], ["La", 0.8655, 0.5008, 0.7685], ["O", 0.0622, 0.3775, 0.2859], ["Sr", 0.8762, 0.3207, 0.2248], ["N", 0.9554, 0.2381, 0.4056], ["Sr", 0.5843, 0.6233, 0.5829], ["La", 0.3808, 0.3999, 0.6984], ["O", 0.9174, 0.7486, 0.7653], ["Sr", 0.4662, 0.5598, 0.1977], ["Sr", 0.1553, 0.568, 0.4672], ["O", 0.084, 0.9879, 0.6264], ["O", 0.2879, 0.5732, 0.3957], ["O", 0.7135, 0.3341, 0.5517], ["Sr", 0.1707, 0.5647, 0.6948], ["Sr", 0.4634, 0.9947, 0.8659], ["Sr", 0.5046, 0.8917, 0.7002], ["O", 0.5942, 0.1429, 0.668], ["O", 0.3122, 0.4564, 0.842], ["N", 0.2678, 0.8298, 0.6636], ["La", 0.7265, 0.4389, 0.9046], ["N", 0.4057, 0.35, 0.6189], ["Sr", 0.4662, 0.1788, 0.3697], ["Sr", 0.1625, 0.2303, 0.2731], ["O", 0.2512, 0.0141, 0.8205], ["O", 0.8275, 0.2653, 0.7767], ["Sr", 0.1656, 0.1093, 0.8759], ["Sr", 0.7263, 0.8457, 0.259], ["H", 0.7423, 0.6081, 0.191], ["H", 0.3669, 0.1694, 0.2051], ["H", 0.2106, 0.0511, 0.1913], ["H", 0.6238, 0.3025, 0.182], ["H", 0.4663, 0.2418, 0.8748], ["H", 0.0281, 0.8383, 0.9309], ["H", 0.6388, 0.9434, 0.9255], ["H", 0.7654, 0.9772, 0.8938]]}, "structure_after_r2scan": {"lattice_angstrom": [[11.0, 0.0, 0.0], [-5.5, 9.526, 0.0], [0.0, 0.0, 28.601]], "sites_fractional": [["Mo", 0.1521, 0.7088, 0.0564], ["S", 0.8221, 0.379, 0.0035], ["S", 0.8206, 0.3793, 0.1103], ["Mo", 0.3205, 0.0531, 0.0554], ["S", 0.9858, 0.7126, 0.0025], ["S", 0.9865, 0.716, 0.1103], ["Mo", 0.1507, 0.2138, 0.0554], ["S", 0.8213, 0.8839, 1.0], ["S", 0.8213, 0.8819, 0.1115], ["Mo", 0.3113, 0.5427, 0.0555], ["S", 0.9853, 0.2137, 0.0009], ["S", 0.9868, 0.2131, 0.1115], ["Mo", 0.4847, 0.883, 0.0559], ["S", 0.1516, 0.547, 0.0004], ["S", 0.1541, 0.5477, 0.1122], ["Mo", 0.4774, 0.3702, 0.0553], ["S", 0.1516, 0.0485, 0.0006], ["S", 0.1503, 0.0467, 0.1095], ["Mo", 0.6614, 0.7228, 0.0554], ["S", 0.3164, 0.3795, 0.0002], ["S", 0.3147, 0.3774, 0.1099], ["Mo", 0.8225, 0.0459, 0.0563], ["S", 0.4854, 0.7136, 0.0026], ["S", 0.4861, 0.7143, 0.1081], ["Mo", 0.6475, 0.2143, 0.0564], ["S", 0.3169, 0.881, 0.0017], ["S", 0.3179, 0.8831, 0.1102], ["Mo", 0.82, 0.5473, 0.0568], ["S", 0.4858, 0.2128, 0.9995], ["S", 0.4832, 0.2124, 0.111], ["Mo", 0.9833, 0.883, 0.0553], ["S", 0.6501, 0.5451, 0.0032], ["S", 0.6471, 0.5448, 0.1086], ["Mo", 0.9939, 0.3828, 0.0566], ["S", 0.6537, 0.0504, 0.0032], ["S", 0.6531, 0.049, 0.1103], ["O", 0.7437, 0.0587, 0.2376], ["La", 0.3384, 0.0588, 0.6442], ["Sr", 0.0922, 0.8978, 0.5486], ["Sr", 0.5678, 0.3691, 0.2798], ["O", 0.6357, 0.2681, 0.216], ["O", 0.166, 0.7724, 0.4963], ["O", 0.1849, 0.4753, 0.6218], ["Sr", 0.0805, 0.3382, 0.8023], ["N", 0.2857, 0.0774, 0.2189], ["Sr", 0.9544, 0.4086, 0.5931], ["N", 0.4182, 0.6662, 0.5198], ["La", 0.215, 0.9471, 0.294], ["N", 0.349, 0.9435, 0.4131], ["Sr", 0.4354, 0.9064, 0.49], ["O", 0.706, 0.0444, 0.5012], ["O", 0.4673, 0.378, 0.3939], ["O", 0.6038, 0.5082, 0.5089], ["La", 0.9785, 0.407, 0.3624], ["Sr", 0.8401, 0.9145, 0.6262], ["O", 0.0248, 0.5556, 0.2219], ["O", 0.6332, 0.8531, 0.3291], ["O", 0.5935, 0.4313, 0.7382], ["O", 0.7177, 0.6101, 0.3207], ["La", 0.4691, 0.6624, 0.8935], ["O", 0.9047, 0.4673, 0.6859], ["Sr", 0.008, 0.1525, 0.4923], ["O", 0.6326, 0.5789, 0.8934], ["O", 0.735, 0.6589, 0.6502], ["Sr", 0.3966, 0.8065, 0.3564], ["O", 0.5018, 0.9537, 0.7819], ["Sr", 0.8324, 0.777, 0.8485], ["N", 0.6625, 0.9414, 0.8931], ["Sr", 0.2597, 0.7261, 0.5825], ["O", 0.0453, 0.8719, 0.8991], ["Sr", 0.27, 0.4239, 0.5552], ["O", 0.4295, 0.6317, 0.7157], ["O", 0.0346, 0.3722, 0.5189], ["Sr", 0.7412, 0.0091, 0.8026], ["O", 0.6487, 0.687, 0.416], ["Sr", 0.372, 0.6903, 0.7919], ["O", 0.1447, 0.7048, 0.3184], ["Sr", 0.8115, 0.2789, 0.4723], ["O", 0.9364, 0.5353, 0.4351], ["O", 0.8865, 0.1604, 0.6175], ["Sr", 0.8313, 0.8542, 0.3631], ["O", 0.2654, 0.2785, 0.4895], ["O", 0.6946, 0.6002, 0.2198], ["O", 0.2624, 0.1407, 0.3324], ["Sr", 0.8511, 0.5842, 0.5192], ["La", 0.2011, 0.5816, 0.2619], ["N", 0.9981, 0.9453, 0.4388], ["Sr", 0.6704, 0.4056, 0.6545], ["O", 0.8737, 0.5675, 0.8517], ["La", 0.4503, 0.5223, 0.4544], ["Sr", 0.12, 0.2176, 0.6435], ["O", 0.8363, 0.8097, 0.5492], ["Sr", 0.5209, 0.4666, 0.817], ["O", 0.4325, 0.7314, 0.2306], ["La", 0.836, 0.2014, 0.6984], ["Sr", 0.9941, 0.7282, 0.6614], ["O", 0.3939, 0.0156, 0.563], ["Sr", 0.0839, 0.0108, 0.7574], ["O", 0.012, 0.6559, 0.5847], ["Sr", 0.4676, 0.2647, 0.5347], ["Sr", 0.1979, 0.2105, 0.4036], ["O", 0.1059, 0.5731, 0.7808], ["Sr", 0.127, 0.7554, 0.8396], ["N", 0.5601, 0.2743, 0.8558], ["Sr", 0.655, 0.099, 0.5799], ["Sr", 0.472, 0.1555, 0.7662], ["Sr", 0.9062, 0.6493, 0.2707], ["O", 0.9902, 0.0749, 0.8248], ["O", 0.6068, 0.7247, 0.814], ["N", 0.7747, 0.9696, 0.7108], ["O", 0.3368, 0.7568, 0.8714], ["O", 0.4582, 0.0178, 0.3017], ["O", 0.1255, 0.3153, 0.7195], ["O", 0.9757, 0.9001, 0.2858], ["O", 0.3026, 0.1639, 0.7129], ["La", 0.1136, 0.8228, 0.4248], ["Sr", 0.7128, 0.0982, 0.3165], ["Sr", 0.7243, 0.5138, 0.3949], ["Sr", 0.6963, 0.7142, 0.7299], ["Sr", 0.5038, 0.9852, 0.2181], ["Sr", 0.4883, 0.5771, 0.3396], ["Sr", 0.7334, 0.8431, 0.4816], ["O", 0.3712, 0.4305, 0.2664], ["N", 0.7432, 0.3339, 0.343], ["La", 0.8673, 0.4985, 0.7705], ["O", 0.0375, 0.3445, 0.2851], ["Sr", 0.8762, 0.3021, 0.2152], ["N", 0.9773, 0.2416, 0.4099], ["Sr", 0.5972, 0.6217, 0.5785], ["La", 0.3863, 0.4044, 0.6973], ["O", 0.9201, 0.7479, 0.7659], ["Sr", 0.4578, 0.5508, 0.1972], ["Sr", 0.1612, 0.5583, 0.465], ["O", 0.0846, 0.9807, 0.6286], ["O", 0.3018, 0.5688, 0.3945], ["O", 0.7242, 0.3303, 0.5509], ["Sr", 0.1719, 0.5604, 0.6967], ["Sr", 0.4667, 0.004, 0.8637], ["Sr", 0.5086, 0.8909, 0.7005], ["O", 0.5965, 0.1427, 0.6678], ["O", 0.3188, 0.4664, 0.8433], ["N", 0.2712, 0.8289, 0.6629], ["La", 0.7248, 0.4449, 0.9066], ["N", 0.4099, 0.3366, 0.617], ["Sr", 0.4742, 0.1662, 0.3725], ["Sr", 0.1547, 0.2095, 0.2717], ["O", 0.2564, 0.017, 0.8202], ["O", 0.8316, 0.2646, 0.7771], ["Sr", 0.171, 0.1125, 0.876], ["Sr", 0.7277, 0.8401, 0.2528], ["H", 0.7245, 0.5873, 0.1893], ["H", 0.3721, 0.1551, 0.2025], ["H", 0.2138, 0.0355, 0.1926], ["H", 0.6254, 0.303, 0.1862], ["H", 0.469, 0.2514, 0.874], ["H", 0.0281, 0.8351, 0.9304], ["H", 0.6399, 0.9613, 0.9259], ["H", 0.7694, 0.988, 0.8962]]}, "definitions": "The barrier for holes is the channel's valence edge less the insulator's, and that for electrons is the insulator's conduction edge less the channel's. By our own rule, the glass's valence edge passes over one filled level for every 20 anions, which in oxides usually puts it 0.2 to 0.7 eV under the highest, and with nitrogen can put it further. Its conduction edge passes over up to as many empty levels that are spread over fewer than ten atoms.", "notes_on_the_results": {"caveats": ["Half or more of this design's stacks partly crystallised, so its mean barriers aren't those of a wholly amorphous insulator."], "why_null": "Most of this design's stacks have no gap, so charge can cross their interfaces and pin the line-up. The mean barriers are left null, as are those of each stack with no gap."}, "run_times": ["r²SCAN and HSE06 on the channel in our DFT code, 2 runs (3 to 12 atoms): 8 to 30 s each on 16 vCPUs (AMD EPYC, Intel Xeon).", "melt, quench and vibrations of the glass with PET-MAD, 6 runs (100 atoms): 963 to 1,903 s each on 4 vCPUs (AMD EPYC, Intel Xeon).", "r²SCAN relaxation of the glass in our DFT code, 6 runs (100 atoms): 380 to 931 s each on 16 vCPUs (AMD EPYC, Intel Xeon).", "levels of the glass in our DFT code, once with HSE06 and twice with dielectric-dependent PBE0, 6 runs (100 atoms): 345 to 885 s each on 16 vCPUs (AMD EPYC, Intel Xeon).", "melt and quench of the film with PET-MAD, 16 runs (122 atoms): 843 to 2,478 s each on 4 vCPUs (AMD EPYC, Intel Xeon).", "relaxation of the sheet on the film with PET-MAD and D3, 16 runs (158 atoms): 174 to 564 s each on 4 vCPUs (AMD EPYC, Intel Xeon).", "r²SCAN+rVV10 relaxation of the stack in our DFT code, 16 runs (158 atoms): 90 to 187 s each on 16 vCPUs (AMD EPYC, Intel Xeon)."]}